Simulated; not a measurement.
{"formula": "BaSrAg2As2", "space_group": "P-3m1", "property": "electric field gradients and quadrupole couplings", "method": {"name": "r²SCAN+rVV10", "program": "dft", "known_error": "In our tests on 74 crystals, 83 quadrupole couplings of various elements lay typically 10% from the measured ones, and within 25% four times in five, though small ones can be far off."}, "notes": ["The gradients are for atoms at rest. Vzz is the tensor's principal value of largest size. A coupling is the size of eQVzz/h, for the isotope's tabulated quadrupole moment Q (Stone, IAEA, INDC(NDS)-0833, 2021)."], "caution": "The crystal's structure or ground state is in some doubt; see the notes after the results.", "structure": {"cell": {"a": 4.565, "c": 8.581}, "sites": [["Ba", "1a", 0, 0, 0], ["Sr", "1b", 0, 0, 0.5], ["Ag", "2d", "1/3", "2/3", 0.2671], ["As", "2d", "1/3", "2/3", 0.7402]], "relaxed_in": "r²SCAN+rVV10", "starting_structure": "a calculated one from the Open Quantum Materials Database"}, "values": {"sites": {"Ba": {"Vzz_1e21_V_per_m2": -1.97, "asymmetry": 0.0, "isotope": "137Ba", "quadrupole_coupling_size_MHz": 11.2, "highest_NQR_line_MHz": 5.62}, "Sr": {"Vzz_1e21_V_per_m2": 0.2, "asymmetry": 0.0, "isotope": "87Sr", "quadrupole_coupling_size_MHz": 1.48, "highest_NQR_line_MHz": 0.246}, "Ag": {"Vzz_1e21_V_per_m2": 19.6, "asymmetry": 0.0}, "As": {"Vzz_1e21_V_per_m2": -9.74, "asymmetry": 0.0, "Vzz_axis": "along c", "isotope": "75As", "quadrupole_coupling_size_MHz": 73.2, "highest_NQR_line_MHz": 36.6}}}, "ground_state": {"method": "r²SCAN+rVV10", "program": "dft", "energy_above_hull_meV_per_atom": 0, "magnetic_order": "none"}, "notes_on_the_results": {"notes": ["By Löwdin's projections, As's p orbital along the axis of Vzz holds 1.46 electrons, and the two across it 1.33 each on average. These counts move charge from anions to cations, so they compare only between sites with like neighbours, and to about 0.03 electron. In our tests an imbalance of under 0.2 electron followed the gradient poorly.", "The remaining notes are on the crystal's structure and ground state.", "In r²SCAN+rVV10, a gap as narrow as this crystal's is often half the real one, or less."]}, "run_times": {"this_property": ["r²SCAN+rVV10 single point with electric field gradients (6 atoms, 320 k-points): 13 s on 4 vCPUs (AMD EPYC).", "r²SCAN+rVV10 single point (6 atoms, 320 k-points): 11 s on 4 vCPUs (AMD EPYC).", "Together these used 96 vCPU-seconds."]}}